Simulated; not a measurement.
{"material": "amorphous Ge₃₀S₃₅Se₃₅", "family": "selector and phase-change alloys", "design": {"base": "S", "second": "Se", "second_percent": 35, "third": "Ge", "third_percent": 30, "fourth": null, "fourth_percent": 0}, "nominal_atomic_percent": {"Ge": 30.0, "S": 35.0, "Se": 35.0}, "method": "One cell of this glass, which learned potentials quenched from the melt and DFT then relaxed. One cell's values scatter about the glass's. The melts were cooled under a load, which was chosen to bring six trial glasses near their measured densities. So fast a quench leaves more disorder than a real glass has, and the composition may really crystallise or unmix. VASP then calculated the cells in r²SCAN+rVV10 at one k-point, without spin. A cell counts as relaxed if no force is over 0.15 eV/Å. A learned potential proposes how the ions follow a strain or a field, and directions in which it slides are pinned. That can leave one cell's modulus a fifth too high. The moduli are Voigt's averages, an upper bound. Neighbours are counted within 0.4 Å of the sum of their covalent radii but not across four-membered rings, and their means are over the atoms. The mean bond length averages each kind of bond's median. The formation energy is from the elements' crystals and molecules, whose runs had their own cutoff and k-meshes, with no correction. The electrons' responses are plain r²SCAN's. The spectrum is of independent electrons on a finer mesh, with the empty bands raised by HSE06's shift. Tauc's line is fitted where α is 100,000 to 400,000 per cm. The index is at 1550 nm, from that spectrum alone. The index leaves out the defects' absorption, below the Tauc gap or under 0.25 eV in r²SCAN. A nearly gapless cell's index can be a fifth from the others'.", "check_against_measurements": {"summary": "Against measurements on chalcogenide films and glasses, this method's mean error, and its root-mean-square error in a change, were: density 3% low and 4% (32 cases, and 1 with no value); Young's modulus 14% low and 20% (32 cases); index 7% high and 11% (18 cases); dielectric constant κ 4% high and 24% (8 cases, and 2 with no value); Tauc gap 22% low and 29% (27 cases). Over amorphous materials of all sorts, they were 1% high and 2% for 50 bond lengths, and 1% high and 13% for 53 coordination numbers. Between like materials the Tauc gap did no better than predicting no change. There were too few cases to judge dielectric constant κ. No formation energy or thermal conductivity was compared.", "properties": {"density": {"bar": "met", "least_change_taken_as_resolved": "10%"}, "Young's modulus": {"bar": "missed, with an error in a change of 20%, against a bar of 13% and 44% for predicting no change", "least_change_taken_as_resolved": "22%"}, "refractive index": {"bar": "missed, with an error in a change of 11%, against a bar of 3.5% and 22% for predicting no change", "least_change_taken_as_resolved": "13%"}, "mean bond length": {"bar": "missed, with an error in a change of 2.7% among films, against a bar of 2% and 22% for predicting no change", "least_change_taken_as_resolved": "4%"}, "mean coordination number": {"bar": "missed, with an error in a change of 13% (15% among films), against a bar of 10% and 69% for predicting no change", "least_change_taken_as_resolved": "17%"}}, "failed": {"Tauc gap, between like materials": "an error in a change of 29%, against a bar of 9% and 24% for predicting no change"}}, "atoms_in_the_cell": {"Ge": 30, "S": 35, "Se": 35}, "density_g_per_cm3": 3.443, "youngs_modulus_gpa": 18.097, "mean_coordination": 2.6, "mean_bond_length_angstrom": 2.3, "formation_energy_ev_per_atom": -0.218, "bulk_modulus_gpa": 11.04, "shear_modulus_gpa": 7.376, "failures": [], "structure_from_the_learned_potential": {"cubic_cell_side_angstrom": 14.346, "positions_angstrom": {"Ge": [[1.387, 5.052, 3.002], [2.966, 3.828, 6.347], [5.18, 7.801, 13.181], [3.525, 8.695, 10.27], [6.755, 13.623, 6.458], [9.84, 8.742, 3.655], [7.316, 13.877, 3.529], [7.075, 2.404, 1.287], [13.016, 7.042, 3.301], [14.006, 0.328, 13.108], [2.799, 5.285, 9.432], [5.921, 4.987, 7.557], [12.227, 3.118, 11.524], [12.359, 8.603, 10.096], [7.747, 7.262, 5.89], [12.183, 4.164, 8.194], [12.46, 13.994, 3.664], [4.461, 5.165, 1.095], [2.446, 11.239, 8.983], [12.333, 12.689, 1.095], [9.286, 4.289, 6.441], [8.866, 3.919, 12.864], [5.915, 1.426, 12.444], [4.685, 8.769, 1.466], [11.803, 9.213, 0.781], [10.331, 11.438, 10.148], [6.909, 13.054, 10.05], [13.934, 11.715, 10.851], [12.058, 1.722, 5.717], [10.6, 9.586, 7.062]], "S": [[2.661, 2.307, 8.007], [12.428, 13.85, 5.874], [8.147, 4.225, 0.607], [4.258, 10.514, 2.802], [9.79, 9.697, 1.66], [5.738, 7.115, 6.823], [13.498, 2.696, 7.141], [0.433, 12.109, 8.793], [8.122, 5.278, 4.834], [13.569, 5.054, 2.454], [11.622, 7.41, 13.838], [14.064, 12.938, 2.51], [5.347, 5.586, 13.421], [4.937, 12.039, 1.598], [6.792, 0.637, 14.309], [11.991, 12.766, 10.814], [12.482, 1.886, 3.522], [3.023, 10.743, 11.08], [5.381, 11.778, 7.15], [12.064, 0.139, 14.164], [0.955, 1.478, 0.223], [13.977, 9.519, 11.344], [11.221, 5.382, 6.624], [13.63, 4.944, 11.462], [5.17, 3.666, 5.935], [7.69, 8.78, 4.268], [11.094, 10.052, 4.946], [8.447, 12.922, 5.244], [10.754, 12.952, 2.648], [12.173, 11.061, 13.949], [3.269, 8.546, 14.075], [13.597, 1.388, 11.191], [8.003, 4.501, 8.258], [6.55, 8.899, 0.227], [10.345, 9.293, 10.789]], "Se": [[4.836, 6.81, 2.801], [10.715, 3.108, 9.713], [10.718, 6.572, 3.419], [6.381, 10.976, 8.935], [3.879, 2.594, 12.784], [1.443, 3.319, 9.551], [7.361, 0.405, 8.422], [9.011, 7.985, 7.772], [10.04, 11.763, 7.841], [5.33, 0.083, 4.769], [2.146, 6.918, 11.038], [8.999, 6.09, 11.84], [13.162, 6.046, 9.622], [9.739, 1.974, 6.269], [8.496, 1.506, 2.942], [0.946, 12.769, 12.507], [1.838, 3.131, 4.374], [9.358, 7.3, 13.784], [13.703, 8.975, 2.118], [14.215, 7.179, 5.328], [1.904, 7.116, 4.083], [2.426, 5.979, 7.199], [5.06, 4.679, 9.736], [2.99, 0.85, 14.2], [2.148, 4.928, 0.768], [7.604, 2.618, 11.267], [12.793, 9.054, 7.827], [5.765, 8.277, 10.941], [7.115, 12.142, 1.877], [8.638, 12.433, 11.517], [5.082, 3.182, 2.266], [3.608, 13.006, 7.82], [5.104, 13.79, 11.367], [11.019, 3.129, 13.522], [3.024, 9.178, 7.981]]}}, "structure_relaxed_by_dft": {"cubic_cell_side_angstrom": 14.302, "positions_angstrom": {"Ge": [[1.428, 5.12, 3.062], [3.051, 3.812, 6.353], [5.163, 7.801, 13.099], [3.458, 8.677, 10.225], [6.666, 13.565, 6.335], [9.833, 8.753, 3.709], [7.315, 13.809, 3.423], [7.051, 2.416, 1.228], [12.973, 7.088, 3.318], [13.991, 0.339, 13.233], [2.791, 5.26, 9.412], [6.001, 4.957, 7.603], [12.214, 3.045, 11.416], [12.245, 8.458, 10.377], [7.827, 7.205, 5.967], [12.326, 3.882, 8.092], [12.329, 13.788, 3.598], [4.453, 5.18, 1.085], [2.42, 11.259, 8.985], [12.163, 12.563, 1.002], [9.346, 4.186, 6.438], [8.83, 3.886, 12.73], [5.782, 1.476, 12.388], [4.674, 8.761, 1.443], [11.674, 9.151, 0.719], [10.28, 11.551, 10.139], [6.855, 13.189, 9.971], [13.887, 11.768, 10.911], [12.031, 1.529, 5.676], [10.678, 9.618, 7.123]], "S": [[2.81, 2.291, 8.02], [12.303, 13.593, 5.798], [8.119, 4.232, 0.526], [4.273, 10.525, 2.778], [9.684, 9.613, 1.664], [5.796, 7.09, 6.881], [13.589, 2.379, 7.01], [0.504, 12.314, 8.893], [8.134, 5.219, 4.873], [13.547, 5.045, 2.6], [11.548, 7.294, 13.799], [13.909, 12.719, 2.414], [5.303, 5.577, 13.34], [4.923, 12.02, 1.539], [6.687, 0.64, 14.234], [11.977, 12.898, 10.722], [12.393, 1.725, 3.47], [3.059, 10.728, 11.063], [5.379, 11.709, 7.13], [11.967, 0.148, 14.15], [0.922, 1.493, 0.452], [13.989, 9.636, 11.372], [11.352, 5.108, 6.475], [13.556, 4.88, 11.232], [5.258, 3.633, 5.967], [7.694, 8.75, 4.367], [11.12, 10.064, 4.959], [8.404, 12.863, 5.17], [10.592, 12.788, 2.579], [11.917, 10.993, 13.782], [3.247, 8.54, 14.013], [13.771, 1.432, 11.315], [8.086, 4.452, 8.291], [6.533, 8.918, 0.191], [10.212, 9.514, 10.918]], "Se": [[4.89, 6.815, 2.786], [10.819, 2.698, 9.549], [10.685, 6.572, 3.473], [6.368, 11.039, 8.97], [3.791, 2.656, 12.907], [1.51, 3.244, 9.527], [7.088, 0.543, 8.248], [9.22, 7.836, 7.77], [9.89, 11.769, 7.826], [5.263, 0.006, 4.593], [2.037, 6.909, 10.962], [8.935, 6.046, 11.682], [12.845, 5.837, 9.38], [9.727, 1.846, 6.283], [8.48, 1.497, 2.874], [0.914, 12.714, 12.685], [1.969, 3.158, 4.342], [9.298, 7.195, 13.671], [13.632, 8.935, 1.971], [14.178, 7.412, 5.324], [1.897, 7.237, 4.074], [2.446, 5.95, 7.168], [5.057, 4.665, 9.757], [2.983, 0.938, 0.123], [2.125, 5.002, 0.803], [7.497, 2.598, 11.187], [12.763, 9.24, 8.056], [5.721, 8.214, 10.841], [7.111, 12.09, 1.759], [8.669, 12.863, 11.395], [5.14, 3.252, 2.316], [3.611, 12.959, 7.744], [4.973, 13.853, 11.242], [10.965, 3.126, 13.412], [2.957, 9.193, 7.948]]}}, "run_times": ["melt and quench on a learned NEP in LAMMPS, and an anneal on PET-MAD-S 1.6, 6 runs (100 atoms): 923 to 1,366 s each on 4 vCPUs (AMD EPYC).", "r²SCAN+rVV10 relaxation in VASP, 6 runs (100 atoms): 425 to 2,102 s each on 16 vCPUs (AMD EPYC, Intel Xeon).", "r²SCAN response to a field in VASP, 4 runs (100 atoms): 859 to 3,872 s each on 16 vCPUs (AMD EPYC, Intel Xeon).", "r²SCAN+rVV10 force constants in VASP, 4 runs (100 atoms): 709 to 1,356 s each on 16 vCPUs (AMD EPYC).", "r²SCAN+rVV10 elastic constants in VASP, 6 runs (100 atoms): 1,080 to 1,864 s each on 16 vCPUs (AMD EPYC, Intel Xeon).", "HSE06 levels in VASP, 4 runs (100 atoms): 140 to 224 s each on 16 vCPUs (AMD EPYC, Intel Xeon).", "r²SCAN optical spectrum in VASP, 4 runs (100 atoms): 387 to 847 s each on 16 vCPUs (AMD EPYC, Intel Xeon)."]}